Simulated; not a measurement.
{"formula": "Ba3Sr2Ti5O15", "space_group": "C2/m", "property": "the gap and the moments in HISS, a hybrid with two range separations", "method": {"name": "a middle-range hybrid, starting from the crystal as relaxed in r²SCAN", "program": "dft", "run_in": "HISS", "in_general": "HISS has exact exchange only at middle range (Lucero et al., 2012). Spin–orbit coupling and zero-point motion are left out. Allowing for those, in our tests it usually beat HSE06 in main-group semiconductors above 1.5 eV (tetrahedral ones mostly within 0.3), copper and silver halides, and wide-gap ionic crystals, though there it stays too narrow. Narrower gaps were too wide, and transition-metal oxides' by up to 3 eV. The DFT code gives the levels and the moments, and our own scripts find the band edges among them.", "caveats": ["The authors of HISS fitted its three parameters partly to the band gaps of a small set of solids, and this crystal may have been among them.", "The real crystal has Ba and Sr at random. This is an ordered model of it, in a supercell of five formula units, which isn't cubic."]}, "notes": ["The DFT code calculated the crystal as relaxed in r²SCAN, with no atom moved, in HISS, which has exact exchange only at middle range, on PBE: at most 36%, where two electrons are 0.8 Å apart, and none where they meet or are far apart."], "structure": {"cell": {"a": 16.79, "b": 5.602, "c": 6.861, "beta": 105.8}, "sites": [["Ba", "2a", 0, 0, 0], ["Ba", "4i", 0.4002, 0, 0.6016], ["Sr", "4i", 0.1997, 0, 0.8006], ["Ti", "2c", 0, 0, 0.5], ["Ti", "4i", 0.2011, 0, 0.2999], ["Ti", "4i", 0.3978, 0, 0.0995], ["O", "2b", 0, 0.5, 0], ["O", "4f", 0.25, 0.25, 0.5], ["O", "4i", 0.1006, 0, 0.3996], ["O", "4i", 0.2994, 0, 0.1989], ["O", "8j", 0.0523, 0.2475, 0.7002], ["O", "8j", 0.1533, 0.2504, 0.0971]], "relaxed_in": "r²SCAN", "starting_structure": "a guess, made by putting Sr on some of the Ba sites of a supercell of BaTiO3"}, "values": {"band_gap_by_HISS_in_eV": 3.96, "excess_of_the_least_direct_gap_over_the_band_gap_by_HISS_in_eV": 0.12}, "notes_on_the_results": {"notes": ["Band gap (HISS): 3.96 eV, indirect, from the zone-boundary point k = (1, 0, −0.5) to Γ. The least direct gap is 4.09 eV, at a point near k = (0.1, 0.06, 0.11). r²SCAN's own gap is 2.20 eV, and its least direct gap is 2.32 eV. Here k is in the reciprocal axes of the conventional cell."]}, "run_times": {"this_calculation": ["HISS single point with band energies (25 atoms, 36 k-points, bands at 10 k-points): 3.7 min on 16 vCPUs (AMD EPYC)."]}}